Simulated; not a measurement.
{"formula": "NaMg2NpO6", "space_group": "R3", "property": "electric field gradients and quadrupole couplings", "method": {"name": "r²SCAN", "program": "dft", "known_error": "In our tests on 74 crystals, 83 quadrupole couplings of various elements lay typically 10% from the measured ones, and within 25% four times in five, though small ones can be far off."}, "notes": ["The gradients are for atoms at rest. Vzz is the tensor's principal value of largest size. A coupling is the size of eQVzz/h, for the isotope's tabulated quadrupole moment Q (Stone, IAEA, INDC(NDS)-0833, 2021). A site's number counts its element's sites in the structure's order. The gradients are calculated with harder PAW data than usual, which can change the gradients at elements other than Np by about a tenth.", "Spin–orbit coupling is left out, which can move the gradients at and beside Np. In our tests it moved some heavy elements' by next to nothing, and Bi's in Bi₂Se₃ by over half.", "The remaining notes are on the crystal's structure and ground state.", "Where empty 5f levels set the gap, that in r²SCAN can be far narrower than a hybrid functional's, and we haven't tested it against measurement.", "With spin–orbit coupling a gap in r²SCAN is usually too narrow, so it needn't be nearer the real one than the gap without."], "structure": {"cell": {"a": 5.374, "c": 14.543}, "sites": [["Na", "3a", 0, 0, 0], ["Mg", "3a", 0, 0, 0.2063], ["Mg", "3a", 0, 0, 0.7231], ["Np", "3a", 0, 0, 0.519], ["O", "9b", 0.0048, 0.3428, 0.7854], ["O", "9b", 0.0718, 0.7087, 0.2738]], "relaxed_in": "r²SCAN", "starting_structure": "a calculated one from the Alexandria database"}, "values": {"sites": {"Na": {"Vzz_1e21_V_per_m2": 0.67, "asymmetry": 0.0, "isotope": "23Na", "quadrupole_coupling_size_MHz": 1.7, "highest_NQR_line_MHz": 0.848}, "Mg1": {"Vzz_1e21_V_per_m2": 0.4, "asymmetry": 0.0, "isotope": "25Mg", "quadrupole_coupling_size_MHz": 1.94, "highest_NQR_line_MHz": 0.582}, "Mg2": {"Vzz_1e21_V_per_m2": 0.55, "asymmetry": 0.0, "isotope": "25Mg", "quadrupole_coupling_size_MHz": 2.63, "highest_NQR_line_MHz": 0.788}, "Np": {"Vzz_1e21_V_per_m2": 14.2, "asymmetry": 0.0, "Vzz_axis": "along c"}, "O1": {"Vzz_1e21_V_per_m2": 2.94, "asymmetry": 0.35, "isotope": "17O", "quadrupole_coupling_size_MHz": 1.82, "highest_NQR_line_MHz": 0.534}, "O2": {"Vzz_1e21_V_per_m2": 3.04, "asymmetry": 0.62, "isotope": "17O", "quadrupole_coupling_size_MHz": 1.88, "highest_NQR_line_MHz": 0.531}}}, "ground_state": {"method": "r²SCAN", "program": "dft", "energy_above_hull_meV_per_atom": 93, "magnetic_order": "none"}, "run_times": {"this_property": ["r²SCAN single point with electric field gradients (10 atoms, 7×7×7 k-mesh, 800 eV cutoff): 81 s on 4 vCPUs (Intel Xeon)."]}}